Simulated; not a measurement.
{"formula": "ScNi5Zn7", "space_group": "Imm2", "property": "electric field gradients and quadrupole couplings", "method": {"name": "r²SCAN", "program": "our DFT code", "known_error": "In our tests on 74 crystals, 83 quadrupole couplings of various elements lay typically 10% from the measured ones, and within 25% four times in five, though small ones can be far off."}, "notes": ["The gradients are for atoms at rest. Vzz is the tensor's principal value of largest size. A coupling is the size of eQVzz/h, for the isotope's tabulated quadrupole moment Q (Stone, IAEA, INDC(NDS)-0833, 2021). A site's number counts its element's sites in the structure's order."], "caution": "Some of these results are doubtful; see the notes after them.", "values": {"sites": {"Sc": {"Vzz_1e21_V_per_m2": 1.06, "asymmetry": 0.33, "Vzz_axis": "along a", "isotope": "45Sc", "quadrupole_coupling_size_MHz": 5.64, "highest_NQR_line_MHz": 1.2}, "Ni1": {"Vzz_1e21_V_per_m2": -3.15, "asymmetry": 0.05, "isotope": "61Ni", "quadrupole_coupling_size_MHz": 12.4, "highest_NQR_line_MHz": 6.18}, "Ni2": {"Vzz_1e21_V_per_m2": -3.4, "asymmetry": 0.11, "isotope": "61Ni", "quadrupole_coupling_size_MHz": 13.3, "highest_NQR_line_MHz": 6.67}, "Zn1": {"Vzz_1e21_V_per_m2": 5.33, "asymmetry": 0.99, "isotope": "67Zn", "quadrupole_coupling_size_MHz": 15.7, "highest_NQR_line_MHz": 4.17}, "Zn2": {"Vzz_1e21_V_per_m2": 4.82, "asymmetry": 0.92, "isotope": "67Zn", "quadrupole_coupling_size_MHz": 14.2, "highest_NQR_line_MHz": 3.81}, "Zn3": {"Vzz_1e21_V_per_m2": -7.33, "asymmetry": 0.89, "isotope": "67Zn", "quadrupole_coupling_size_MHz": 21.6, "highest_NQR_line_MHz": 5.82}, "Zn4": {"Vzz_1e21_V_per_m2": -7.68, "asymmetry": 0.55, "isotope": "67Zn", "quadrupole_coupling_size_MHz": 22.7, "highest_NQR_line_MHz": 6.45}, "Zn5": {"Vzz_1e21_V_per_m2": -6.29, "asymmetry": 0.2, "isotope": "67Zn", "quadrupole_coupling_size_MHz": 18.5, "highest_NQR_line_MHz": 5.52}}}, "structure": {"cell": {"a": 4.93, "b": 8.333, "c": 8.279}, "sites": [["Sc", "2a", 0, 0, 0], ["Ni", "2b", 0, 0.5, 0.3077], ["Ni", "8e", 0.2476, 0.2476, 0.7836], ["Zn", "2a", 0, 0, 0.3516], ["Zn", "2a", 0, 0, 0.6751], ["Zn", "2b", 0, 0.5, 0.7557], ["Zn", "4d", 0, 0.291, 0.5295], ["Zn", "4d", 0, 0.342, 0.0397]], "relaxed_in": "r²SCAN", "starting_structure": "a calculated one from the Alexandria database"}, "ground_state": {"method": "r²SCAN", "program": "our DFT code", "energy_above_hull_meV_per_atom": 23, "magnetic_order": "none"}, "notes_on_the_results": {"notes": ["The gradient at Ni1 and Ni2 is less sure than the known error says. In our repeats of gradients over 0.3 × 10²¹ V/m² that passed our other checks, our DFT code's and VASP's sizes differed by over a quarter at 17 of 48 sites of Ni and 12 of 44 of Ir, against 4% of all others.", "At Ni1, Ni2, Zn1, Zn2, Zn3, Zn4 and Zn5, a coarser mesh of k-points may change the gradient by up to a quarter, or by 0.04 × 10²¹ V/m² where it is small.", "Where the asymmetry is near 1, Vzz's sign and axis say little."]}, "run_times": {"this_property": ["Our DFT code, r²SCAN single point with electric field gradients, 2 runs (13 atoms): 26 s (500 k-points) and 54 s (1,215 k-points) on 16 vCPUs (AMD EPYC)."]}}